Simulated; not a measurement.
{"formula": "Mg3Au4Al4", "space_group": "Immm", "property": "plasma frequency and Fermi velocity", "method": {"name": "r²SCAN", "program": "The DFT code and BoltzTraP2 26.3.1", "known_error": "In our tests on 28 metals, its plasma frequencies missed the measured ones by 13% in the median and were mostly too high, most of all in the magnets Fe and FeSn, at 1.7 and 2.6 times the measured."}, "notes": ["BoltzTraP2 interpolated the bands from 3449 irreducible k-points. The sums over the Fermi surface are at 300 K, without spin–orbit coupling. The plasma frequency is Drude's, unscreened. All electrons are taken to have one mean free path λ, which isn't calculated. Correlations that make electrons heavier are left out."], "values": {"plasma_frequency_eV": 5.72, "rms_fermi_velocity_1e5_m_per_s": 8.63, "resistivity_times_mean_free_path_1e-16_ohm_m2": 13.7, "lowest_plasma_frequency_eV": 5.23, "highest_plasma_frequency_eV": 6.03, "resistivity_times_mean_free_path_along_best_axis_1e-16_ohm_m2": 12.9, "resistivity_times_mean_free_path_along_worst_axis_1e-16_ohm_m2": 15.6}, "structure": {"cell": {"a": 4.002, "b": 7.56, "c": 13.406}, "sites": [["Mg", "2a", 0, 0, 0], ["Mg", "4j", 0.5, 0, 0.3883], ["Au", "4h", 0, 0.2029, 0.5], ["Au", "4i", 0, 0, 0.232], ["Al", "8l", 0, 0.3079, 0.3223]], "relaxed_in": "r²SCAN", "starting_structure": "a calculated one from the Alexandria database"}, "ground_state": {"method": "r²SCAN", "program": "dft", "energy_above_hull_meV_per_atom": 66, "magnetic_order": "none"}, "notes_on_the_results": {"notes": ["The plasma frequency is 6.03 eV along a, 5.88 along c and 5.23 along b, with a root mean square of 5.72. On their own k-mesh, these sums have 0.31 states per eV and atom at the Fermi level.", "The resistivity times λ is 12.9 × 10⁻¹⁶ Ω m² along c, 13.0 along a and 15.6 along b, with a harmonic mean of 13.7."]}, "run_times": {"this_property": ["r²SCAN single point with band energies, 11 runs (11 atoms, 240 k-points): from 8 s (bands at 77 k-points) to 25 s (bands at 1,150 k-points) on 16 vCPUs (AMD EPYC), summing to 3.1 min.", "BoltzTraP2, band interpolation and Boltzmann transport, 4 runs (11 atoms, 7 bands): from 10 s (77 irreducible k-points) to 19 s (1,193 irreducible k-points) on 4 vCPUs (AMD EPYC), summing to 52 s.", "BoltzTraP2, band interpolation and Boltzmann transport (11 atoms, 7 bands, 3,449 irreducible k-points): 49 s on 32 vCPUs (Intel Xeon).", "Together these used 80 vCPU-minutes."]}}